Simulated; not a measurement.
{"formula": "Ba9S2Br14", "space_group": "P-3", "property": "orbital make-up of the electronic states", "method": {"name": "r²SCAN+rVV10, with Löwdin's projections of the states", "program": "our DFT code", "known_error": "In our tests on 61 crystals, our DFT code and VASP agreed within 0.05 eV on a centre and 1 point on a share nine times in ten, but another choice of orbitals often changes a share by 10 to 60% of itself, and typically moves a centre by 0.1 eV, or by 0.3 for an early metal's d and 0.7 for a metal's p."}, "notes": ["Our DFT code projects the states on free atoms' orbitals, made orthogonal by Löwdin's method, and our own script averages over energy, so counts and shares are approximate.", "A shell's centre is the mean energy of the middle 80% of its filled states, over all its element's atoms, and its marks are the means around their 10% and 90% points. Its count includes its share of the bonds, so a formally empty shell has one too.", "Energies are from the valence-band top, and states are counted down to −17 eV. A shell may have gaps between its marks, so its centre is a mean and needn't be a level. Weight in a distant band can pull a mark far out, and the centre too.", "The shares of the highest filled and the lowest empty state are means over any states that are degenerate with them. Those within 0.3 eV can differ, since a flatter band nearby can outweigh that state.", "The empty d shell of Ba is projected on for the shares, and not for the counts.", "The d shell of Ba is wide enough to take in part of the neighbours' states, so its weight in the filled states can be too high.", "These states are calculated without spin–orbit coupling, which would split Ba 5p and Br 4p.", "The remaining notes are on the crystal's structure and ground state.", "The gap of a halide in r²SCAN+rVV10 is typically 25 to 35% too narrow, by our tests."], "caution": "Some of these results are doubtful; see the notes after them.", "values": {"filled_shells": {"Ba 5p": {"electrons_per_atom": 6.0, "centre_eV": -11.76, "lower_mark_eV": -12.3, "upper_mark_eV": -11.3}, "S 3p": {"electrons_per_atom": 5.5, "centre_eV": -0.13, "lower_mark_eV": -1.0, "upper_mark_eV": 0.0}, "Br 4p": {"electrons_per_atom": 5.8, "centre_eV": -1.94, "lower_mark_eV": -2.6, "upper_mark_eV": -1.3}}, "shares_within_0.3_eV_of_the_valence_band_top_percent": {"S 3p": 74, "Ba 5d": 13, "Br 4p": 9, "the rest": 5}, "shares_within_0.3_eV_of_the_conduction_band_bottom_percent": {"Ba 5d": 48, "Br 4p": 5, "S 3p": 1, "the rest": 46}, "shares_of_the_highest_filled_state_percent": {"S 3p": 73, "Br 4p": 13, "Ba 5d": 10, "the rest": 4}, "shares_of_the_lowest_empty_state_percent": {"Ba 5d": 19, "Br 4p": 1, "the rest": 79}}, "structure": {"cell": {"a": 9.37, "c": 12.932}, "sites": [["Ba", "1a", 0, 0, 0], ["Ba", "2d", "1/3", "2/3", 0.0321], ["Ba", "6g", 0.0599, 0.3536, 0.3406], ["S", "2d", "1/3", "2/3", 0.2602], ["Br", "2c", 0, 0, 0.2558], ["Br", "6g", 0.0323, 0.6795, 0.9084], ["Br", "6g", 0.0695, 0.3868, 0.5951]], "relaxed_in": "r²SCAN+rVV10", "starting_structure": "a calculated one from the Alexandria database"}, "ground_state": {"method": "r²SCAN+rVV10", "program": "our DFT code", "energy_above_hull_meV_per_atom": 58, "magnetic_order": "none"}, "notes_on_the_results": {"notes": ["The highest energy at which Ba 5p holds most of the states is −11.36 eV, and the next band begins 2.05 eV above that.", "The rest of the states lies in shells that aren't named, such as most elements' outer s, or in no orbital, as between the atoms. At the conduction-band bottom it is so large that the named shells are a poor description. Most metals' empty p shells aren't projected on, so their neighbours' counts and shares take in part of that weight."]}, "run_times": {"this_property": ["Our DFT code, r²SCAN+rVV10 single point with density of states, 2 runs (25 atoms, 3×3×3 k-mesh, 245-point k-mesh for the density of states): 86 s to 2.6 min each on 16 vCPUs (Intel Xeon).", "Of these, the runs added for the analysis of the shells (methods run: r²SCAN+rVV10) used 41 vCPU-minutes.", "Of these, the runs added for the analysis of the band edges (methods run: r²SCAN+rVV10) used 23 vCPU-minutes.", "A calculation may also rest on runs that weren't added for it."]}}